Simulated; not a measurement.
{"formula": "Sr2CuGe2O7", "space_group": "P-42_1m", "property": "piezoelectric response", "method": {"name": "r²SCAN, from the Berry phases and stresses of strained cells, the Born charges and the vibrations at Γ, at 0 K", "program": "dft", "known_error": "In our tests of r²SCAN on three crystals like wurtzite, d₃₃ was 2 to 20% from the measured one, and a soft crystal's coefficients, or those whose electrons' and atoms' parts largely cancel, can be much further off; none of those tests was on a magnet."}, "notes": ["The coefficients are the independent ones of one domain, in Voigt's notation, with x along a and y in the plane of a and b. e is for a held strain, and d for a free crystal. Both change sign in the inverted crystal.", "The remaining notes are on the crystal's structure and ground state.", "r²SCAN can choose the wrong magnetic order, or give one to a crystal that really has none."], "caution": "Some of these results are doubtful; see the notes after them.", "structure": {"cell": {"a": 8.295, "c": 5.209}, "sites": [["Sr", "4e", 0.1652, 0.6652, 0.4906], ["Cu", "2a", 0, 0, 0], ["Ge", "4e", 0.3595, 0.8595, 0.033], ["O", "2c", 0, 0.5, 0.8281], ["O", "4e", 0.3656, 0.8656, 0.7025], ["O", "8f", 0.0852, 0.1809, 0.8131]], "relaxed_in": "r²SCAN", "starting_structure": "a calculated one from the Materials Project"}, "values": {"largest_longitudinal_e_C_per_m2": null, "largest_longitudinal_d_pC_per_N": null, "largest_shear_d_pC_per_N": null, "size_of_hydrostatic_d_pC_per_N": null, "largest_longitudinal_g_mV_m_per_N": null, "largest_thickness_coupling_k2_percent": null, "largest_shear_thickness_coupling_k2_percent": null, "largest_clamped_film_e31f_C_per_m2": null, "largest_harvesting_figure_GPa": null, "e_C_per_m2": null, "d_pC_per_N": null}, "ground_state": {"method": "r²SCAN", "program": "dft", "energy_above_hull_meV_per_atom": 49, "magnetic_order": "antiferromagnetic"}, "notes_on_the_results": {"notes": ["No reliable coefficients were found. With the atoms free, the lowest eigenvalue of the elastic constants, which counts a shear's constant twice, is −478.9 GPa. That rests on the vibration at 8 cm⁻¹, a small error in which would change it greatly, so the calculation can't tell whether the crystal is mechanically stable. The lowest eigenvalue belongs to the strain ε₄, with x along a and y in the plane of a and b. What the strained cells gave in r²SCAN follows. Those numbers are for a cell that is held in this shape, and don't count as results. Elastic constants, with the atoms free and no field: C₁₁ = 123, C₁₂ = 92.2, C₁₃ = 52.6, C₃₃ = 126, C₄₄ = −239 and C₆₆ = 40.6 GPa. Piezoelectric stress coefficients, with x along a and y in the plane of a and b: e₁₄ = −2.66 and e₃₆ = −0.33 C/m².", "The lowest vibration at Γ, at 8 cm⁻¹, is too near zero to tell whether the crystal would distort.", "The remaining notes are on the crystal's structure and ground state.", "Without a U, the gap in r²SCAN of a compound with moments on an open d shell can be several times too narrow."]}, "run_times": {"this_property": ["r²SCAN finite-difference Γ-point phonons with their ground state, 2 runs (24 atoms, spin-polarised): 38 min (72 k-points) and 80 min (250 k-points) on 16 vCPUs (AMD EPYC).", "r²SCAN single point with Berry-phase polarisation, 29 runs (24 atoms, spin-polarised): from 2.1 min (112 k-points) to 9.1 min (175 k-points) on 16 vCPUs, summing to 2.6 h.", "HSE06 single point (24 atoms, 24 k-points, spin-polarised): 70 s on 16 vCPUs (AMD EPYC).", "HSE06 DFPT permittivity and Born charges with their ground state (24 atoms, 24 k-points, spin-polarised): 29 min on 32 vCPUs (AMD EPYC).", "Together these used 88 vCPU-hours."]}}